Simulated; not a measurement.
{"molecule": "AlMe2", "what": "The cross section and rate for the ionisation of dimethylaluminium by electrons, with its polarisability, in the gas", "formula": "C2H6Al", "ligands": {"Me": "methyl"}, "about": "Each species is calculated as one molecule in vacuum, in its lowest form found. Molecules are chosen to fill series, and some have never been made.", "series": ["The ions of MMe2, in the gas", "The ions of AlMeX, in the gas", "The ions of AlX2, in the gas", "The ions of Al(allyl)₂₋ₙMeₙ, in the gas", "The ions of AlH₂₋ₙMeₙ, in the gas", "The ions of AlMeₙ, in the gas", "The ions of AlMe₂₋ₙEtₙ, in the gas", "The ions of AlMe₂₋ₙ(iPr)ₙ, in the gas", "The ions of AlMe₂₋ₙ(iBu)ₙ, in the gas", "The ions of AlMe₂₋ₙ(tBu)ₙ, in the gas", "The ions of AlMe₂₋ₙ(CF3)ₙ, in the gas", "The ions of AlMe₂₋ₙ(vinyl)ₙ, in the gas", "The ions of AlMe₂₋ₙ(SiH3)ₙ, in the gas", "The ions of AlMe₂₋ₙFₙ, in the gas", "The ions of AlMe₂₋ₙClₙ, in the gas", "The ions of AlMe₂₋ₙBrₙ, in the gas", "The ions of AlMe₂₋ₙIₙ, in the gas", "The ions of AlMe₂₋ₙ(NCO)ₙ, in the gas", "The ions of AlMe₂₋ₙ(NH2)ₙ, in the gas", "The ions of AlMe₂₋ₙ(NMe2)ₙ, in the gas", "The ions of AlMe₂₋ₙ(NEtMe)ₙ, in the gas", "The ions of AlMe₂₋ₙ(NEt2)ₙ, in the gas", "The ions of AlMe₂₋ₙ(OH)ₙ, in the gas", "The ions of AlMe₂₋ₙ(OMe)ₙ, in the gas", "The ions of AlMe₂₋ₙ(OEt)ₙ, in the gas", "The ions of AlMe₂₋ₙ(OiPr)ₙ, in the gas", "The ions of AlMe₂₋ₙ(SH)ₙ, in the gas", "The ions of AlMe₂₋ₙ(O2CH)ₙ, in the gas", "The ions of AlMe₂₋ₙ(OAc)ₙ, in the gas", "The ions of AlMe₂₋ₙ(acac)ₙ, in the gas"], "method": {"structure": "The lowest form found of the neutral, a doublet, from starts that the learned potential OrbMol-v2 proposed. It was relaxed in ωB97X-D3(BJ), in PySCF.", "cross_section": "The binary-encounter-Bethe (BEB) model of Kim and Rudd (Phys. Rev. A 50, 3954), a formula with no fitted constant, on the binding and kinetic energies of Hartree–Fock orbitals from PySCF 2.15.1. Those are in def2-TZVP. The level with the largest share (97%) of the orbital that ωB97X-D3(BJ)'s ion lacks is moved to ωB97M-V's vertical ionisation energy, as is any that lies above that, and the others keep Hartree–Fock's energies, which are often too deep. The rates depend strongly on those levels, so they're rougher than the peak. It's the total over all the ions that a collision gives, but leaves out excitation followed by autoionisation. Orbitals of like energies are listed together. Atoms beyond Ne have that basis uncontracted, and SBKJC core potentials, after Huo and Kim (Chem. Phys. Lett. 319, 576). Ionisation from those cores is left out.", "on_G₀W₀'s_levels": "The same sum, on ωB97X-D3(BJ)'s orbitals in that basis, with their binding energies from PySCF's G₀W₀ (density-fitted, by analytic continuation), and with no level moved. Each estimates a band of the photoelectron spectrum, without spin–orbit coupling, though beyond about 20 eV a real band often breaks up into satellites. Levels that DFT puts deeper than 40 eV only keep DFT's energies, and are marked so. A level's make-up is Löwdin's, in the free atoms' orbitals. Each spin has levels of its own, which only roughly stand for the ion's multiplets.", "dipole_and_polarisability": "ωB97M-V without its VV10 term, in PySCF, with all electrons in x2c-TZVPPall and diffuse functions. The polarisability is the electronic part alone, from the dipole in small static fields."}, "checks_against_measurements": ["On 13 measured peak cross sections of main-group molecules (etchants, CO2 and halides of Si, Ga, Ge and Sn), BEB on Hartree–Fock's levels is off by a mean of 1.54 Å² (20.6%), and it misses the limits that were set beforehand (20% in values, 50% in their differences, and 85% of those with the right sign). Its mean signed error is -9.8%, and its largest is 3.71 Å². Its differences between related molecules are 38% off, and 10 of the 11 that are clearly not zero have the right sign. On those 13, BEB on G₀W₀'s levels is off by 22.7%, and misses the limits too. On 7 more (alcohols, oxides of nitrogen and C2H2), which are too few to judge, the two are off by 12.5% and 20.6%, or 16.1% and 19.5% with a rough value for SiMe4.", "The rates, and the cross sections away from the peak, aren't checked.", "On 240 measured photoelectron bands up to 20 eV, of 50 small closed-shell molecules with no metal (matched in order), G₀W₀ is off by a mean of 0.24 eV (1.6%) and at most 1.0 eV, which passes the limit of 3% that was set beforehand. On 58 measured first bands of closed shells, many with heavy atoms, G₀W₀ is off by a mean of 0.15 eV (1.3%) and at most 0.5 eV, which passes the limit of 3% that was set beforehand. Radicals' aren't checked.", "On 16 measured polarisabilities (of hydrides, halides, three metallocenes and OsO4), ωB97M-V is off by a mean of 0.31 Å³ (3.6%), which passes the limit of 6% that was set beforehand, as do its trends. It had no case like this one, so this counts as unchecked."], "vertical_ionisation_energy_eV": {"ωB97M-V": 6.86, "PBE0-D3(BJ)": 7.05, "r²SCAN-D4": 7.09, "B2GP-PLYP-D3(BJ)": 6.97, "CCSD(T)": 7.0}, "Hartree–Fock_orbitals_[binding_eV,kinetic_eV,electrons]": [[7.6, 14.2, 1, "moved to the ionisation energy"], [10.4, 26.2, 1], [11.0, 27.3, 1], [12.9, 19.3, 1], [13.9, 17.6, 1], [14.5, 25.2, 5], [14.8, 24.2, 3], [24.8, 32.2, 3], [25.1, 31.4, 1], [304.4, 435.9, 4]], "BEB_cross_section_Å²": {"8 eV": 0.302, "10 eV": 0.798, "12 eV": 1.36, "15 eV": 2.37, "20 eV": 4.78, "30 eV": 7.69, "50 eV": 9.64, "70 eV": 9.76, "100 eV": 9.14, "200 eV": 6.88, "500 eV": 3.87, "1000 eV": 2.31}, "its_peak": {"eV": 62, "Å²": 9.81}, "BEB_rate_coefficient_for_Maxwellian_electrons_m³_per_s": {"kT = 2 eV": {"value": 9.1e-16, "with_the_methods'_highest_and_lowest_ionisation_energies": [7.8e-16, 9.1e-16]}, "kT = 3 eV": {"value": 4.4e-15, "with_the_methods'_highest_and_lowest_ionisation_energies": [4e-15, 4.4e-15]}, "kT = 5 eV": {"value": 2e-14, "with_the_methods'_highest_and_lowest_ionisation_energies": [1.9e-14, 2e-14]}, "kT = 10 eV": {"value": 8.3e-14, "with_the_methods'_highest_and_lowest_ionisation_energies": [8.1e-14, 8.3e-14]}}, "on_G₀W₀'s_levels": {"G₀W₀_levels_[binding_eV,kinetic_eV,electrons,make-up]": [[7.3, 15.2, 1, "47% Al 3p, 27% Al 3s"], [10.0, 27.1, 1, "76% C 2p"], [10.4, 27.9, 1, "78% C 2p"], [12.4, 18.9, 1, "64% C 2p, 28% Al 3s"], [13.1, 17.6, 1, "59% C 2p, 33% Al 3s"], [13.8, 26.0, 4, "59% C 2p, 38% H 1s"], [14.1, 24.5, 4, "59% C 2p, 36% H 1s"], [21.9, 32.7, 4, "52% C 2s, 39% H 1s"], [278.6, 435.5, 4, "99% C 1s", "DFT's"]], "BEB_cross_section_Å²": {"8 eV": 0.147, "10 eV": 0.575, "12 eV": 1.18, "15 eV": 2.48, "20 eV": 5.05, "30 eV": 8.22, "50 eV": 10.3, "70 eV": 10.4, "100 eV": 9.69, "200 eV": 7.27, "500 eV": 4.09, "1000 eV": 2.43}, "its_peak": {"eV": 62, "Å²": 10.4}, "BEB_rate_coefficient_for_Maxwellian_electrons_m³_per_s": {"kT = 2 eV": 7.2e-16, "kT = 3 eV": 4e-15, "kT = 5 eV": 2e-14, "kT = 10 eV": 8.7e-14}, "agreement": "Its first level, at 7.31 eV, is 7% above ωB97M-V's vertical ionisation energy. Its peak is 6% above that on Hartree–Fock's levels, and its rate at kT = 3 eV is 9% below theirs."}, "in_ωB97M-V": {"dipole_moment_D": 0.24, "mean_polarisability_Å³": 10.5}, "atoms_in_ωB97X-D3(BJ)_Å": "Al 0.000 0.000 0.000; C 1.328 0.234 1.437; H 0.922 0.631 2.370; H 1.800 -0.731 1.656; H 2.123 0.908 1.095; C 0.666 -0.674 -1.728; H 1.171 -1.636 -1.576; H -0.104 -0.810 -2.490; H 1.417 0.022 -2.123", "run_times": ["ωB97X-D3(BJ) relaxations of a neutral species, with its vibrations, and its single points in four functionals and with spin–orbit coupling, and its ions at that structure, its Hartree–Fock orbitals and its dipole in small fields, in PySCF (9 atoms): 360 s on 4 vCPUs (AMD EPYC).", "ωB97X-D3(BJ) single points of a neutral and its cation, with the neutral's Hartree–Fock orbitals and G0W0 levels, in PySCF (9 atoms): 40 s on 4 vCPUs (Intel Xeon)."]}